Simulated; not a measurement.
{"formula": "LaPt2CuGa", "space_group": "I-4m2", "property": "relaxed structure and formation energy", "method": {"name": "r²SCAN", "program": "our DFT code", "known_error": "On alloys and other crystals with few anions or none in our tests, it missed measured formation enthalpies by 0.05 eV per atom and volumes by 1.5% on average. Its competing phases and elements may have used any of our builds. Put on one zero, their energies agreed within 0.13 meV per atom in nine of ten, but about one magnetic run in fifty ended in another state."}, "notes": ["A learned potential took the relaxation's first steps, and DFT finished it. No distortion of lower symmetry was looked for, except any that an order of spins or orbitals brings, so the crystal may be unstable against one.", "The values with spin–orbit coupling rest on a further run, with no atom moved. All the others leave it out. In our tests on six compounds, our DFT code and VASP differed by 0.01 eV per atom on average in the coupling's effect on the formation energy.", "The hull is built from a list of measured and predicted phases of these elements, in the same method. Most of those were relaxed by a learned potential and then loosely by DFT, which in a few left the potential's cell as it was.", "In our tests the cohesive energies of 22 transition metals missed by 0.4 eV per atom on average, and a compound carries its elements' errors in proportion.", "The states at the Fermi level are averaged over about 0.1 eV.", "The formation energy is relative to double hcp La, fcc Pt, fcc Cu and α-Ga.", "Our list of phases has no other structure of this formula, so none was compared."], "values": {"formation_energy_eV_per_atom": -0.846, "energy_above_hull_meV_per_atom": 63, "cohesive_energy_eV_per_atom": 5.25, "band_gap_eV": 0.0, "states_at_fermi_level_per_eV_per_atom": 0.44, "unenhanced_sommerfeld_coefficient_mJ_per_K2_per_mol_of_atoms": 1.04, "density_g_per_cm3": 11.48, "volume_Å3_per_atom": 19.16, "magnetic_order": "none", "formation_energy_with_spin_orbit_eV_per_atom": -0.824, "band_gap_with_spin_orbit_eV": 0.0, "states_at_fermi_level_with_spin_orbit_per_eV_per_atom": 0.45, "dimensions_of_bonding": 3, "is_polar": false, "nearest_neighbours_Å": {"Pt–Cu": 2.55, "Pt–Ga": 2.55, "La–Pt": 3.19}, "neighbours": {"La": "8 Pt at 3.19 Å, 4 Cu at 3.52 Å and 4 Ga at 3.52 Å", "Pt": "2 Cu at 2.55 Å, 2 Ga at 2.55 Å, 1 Pt at 2.69 Å and 4 La at 3.19 Å", "Cu": "4 Pt at 2.55 Å, 4 Ga at 2.89 Å and 4 La at 3.52 Å [distorted cuboctahedron]", "Ga": "4 Pt at 2.55 Å, 4 Cu at 2.89 Å and 4 La at 3.52 Å [distorted cuboctahedron]"}, "lowest_mixture_of_other_formulas": [{"formula": "LaPt2Cu3", "space_group": "Cmmm", "share_of_atoms": 0.4, "formation_energy_eV_per_atom": -0.632, "structure_is_by_analogy": true}, {"formula": "LaPt2Ga2", "space_group": "P4/nmm", "share_of_atoms": 0.333, "formation_energy_eV_per_atom": -1.074, "structure_is_by_analogy": true}, {"formula": "LaPt2Ga", "space_group": "Pnma", "share_of_atoms": 0.267, "formation_energy_eV_per_atom": -1.121, "structure_is_from": "Alexandria"}], "energy_above_that_mixture_meV_per_atom": 63}, "structure": {"cell": {"a": 4.093, "c": 11.441}, "sites": [["La", "2a", 0, 0, 0], ["Pt", "4e", 0, 0, 0.3824], ["Cu", "2c", 0, 0.5, 0.25], ["Ga", "2d", 0, 0.5, 0.75]], "relaxed_in": "r²SCAN", "before_relaxation": {"source": "a calculated one from the Alexandria database", "space_group": "I-4m2", "cell": {"a": 4.043, "c": 11.944}, "sites": [["La", "2a", 0, 0, 0], ["Pt", "4e", 0, 0, 0.3859], ["Cu", "2c", 0, 0.5, 0.25], ["Ga", "2d", 0, 0.5, 0.75]]}}, "notes_on_the_results": {"notes": ["No lower state came from starting with parallel spins."]}, "run_times": {"relaxation_and_ground_state": ["The learned potential PET-MAD, first guess at the structure, which DFT may not use (5 atoms): 11 s on 4 vCPUs (Intel Xeon).", "Our DFT code, r²SCAN single point, 5 runs (5 atoms): from 8 s (400 k-points, light settings) to 14 s (864 k-points) on 4 vCPUs (AMD EPYC), summing to 54 s.", "Our DFT code, r²SCAN relaxation, 2 runs (5 atoms): 15 s (400 k-points, 6 steps) and 27 s (864 k-points, 5 steps) on 4 vCPUs (AMD EPYC).", "Our DFT code, r²SCAN single point with band energies (5 atoms, 512 k-points, bands at 187 k-points): 18 s on 4 vCPUs (AMD EPYC).", "Our DFT code, r²SCAN single point with density of states (5 atoms, 243 k-points, 1,944-point k-mesh for the density of states): 16 s on 4 vCPUs (AMD EPYC).", "Our DFT code, r²SCAN+SOC single point with density of states (5 atoms, 243 k-points, 1,944-point k-mesh for the density of states): 20 s on 16 vCPUs (AMD EPYC).", "Together these used 15 vCPU-minutes."]}}